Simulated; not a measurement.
{"formula": "Hf2AsSe2", "space_group": "R-3m", "property": "orbital make-up of the electronic states", "method": {"name": "r²SCAN+rVV10, with Löwdin's projections of the states", "program": "our DFT code", "known_error": "In our tests on 61 crystals, our DFT code and VASP agreed within 0.05 eV on a centre and 1 point on a share nine times in ten, but another choice of orbitals often changes a share by 10 to 60% of itself, and typically moves a centre by 0.1 eV, or by 0.3 for an early metal's d and 0.7 for a metal's p."}, "notes": ["Our DFT code projects the states on free atoms' orbitals, made orthogonal by Löwdin's method, and our own script averages over energy, so counts and shares are approximate.", "A shell's centre is the mean energy of the middle 80% of its filled states, over all its element's atoms, and its marks are the means around their 10% and 90% points. Its count includes its share of the bonds, so a formally empty shell has one too.", "Energies are from the Fermi level, and states are counted down to −17 eV. A shell may have gaps between its marks, so its centre is a mean and needn't be a level. Weight in a distant band can pull a mark far out, and the centre too.", "Densities of states are of both spins, and are converged to about 5%, except beside narrow peaks and in dips. Those at the Fermi level are averaged over about 0.1 eV, so beside a steep edge they take in its tail.", "The rest of the states lies in shells that aren't named, such as most elements' outer s, or in no orbital, as between the atoms. Most metals' empty p shells aren't projected on, so their neighbours' counts and shares take in part of that weight.", "These states are calculated without spin–orbit coupling, which would split Hf 5d and Se 4p."], "values": {"filled_shells": {"Hf 5d": {"electrons_per_atom": 2.9, "centre_eV": null, "lower_mark_eV": null, "upper_mark_eV": -1.1}, "As 4s": {"electrons_per_atom": 1.5, "centre_eV": -12.37, "lower_mark_eV": -13.2, "upper_mark_eV": -10.0}, "As 4p": {"electrons_per_atom": 3.9, "centre_eV": -4.44, "lower_mark_eV": -6.3, "upper_mark_eV": -2.2}, "Se 4p": {"electrons_per_atom": 4.4, "centre_eV": -3.51, "lower_mark_eV": -5.2, "upper_mark_eV": -2.1}}, "states_at_the_fermi_level_per_eV_per_atom": 0.28, "mean_states_per_eV_per_atom_in_ranges_from_the_fermi_level": {"−1.5 to 0 eV": 0.17, "−0.3 to 0 eV": 0.25, "0 to 0.3 eV": 0.4, "0 to 1.5 eV": 0.51}, "shares_at_the_fermi_level_percent": {"Hf 5d": 72, "Se 4p": 18, "As 4p": 5, "As 4s": 1, "the rest": 5}, "states_at_the_fermi_level_per_eV_per_atom_of_its_element": {"Hf 5d": 0.5, "As 4s": 0.009, "As 4p": 0.07, "Se 4p": 0.13}}, "structure": {"cell": {"a": 3.758, "c": 27.956}, "sites": [["Hf", "6c", 0, 0, 0.3901], ["As", "3a", 0, 0, 0], ["Se", "6c", 0, 0, 0.2211]], "relaxed_in": "r²SCAN+rVV10", "starting_structure": "a calculated one from the Alexandria database"}, "ground_state": {"method": "r²SCAN+rVV10", "program": "our DFT code", "energy_above_hull_meV_per_atom": 25, "magnetic_order": "none"}, "notes_on_the_results": {"notes": ["Part of Hf 5d lies far down, among the s bands, which pull its lower mark down to −10.5 eV, and can pull its centre too, which comes out at −4.10 eV, so neither is given as a value.", "Within 1.5 eV of the Fermi level the density of states, per eV and atom and averaged over about 0.1 eV, is highest (1.04) at +1.40 eV. Within 1.5 eV of the Fermi level it is lowest (0.11) at −1.20 eV."]}, "run_times": {"this_property": ["Our DFT code, r²SCAN+rVV10 single point with density of states (5 atoms, 11×11×11 k-mesh, 20×20×20 k-mesh for the density of states): 29 s on 16 vCPUs (AMD EPYC)."]}}